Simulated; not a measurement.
{"formula": "Co3S4", "space_group": "Fd-3m", "property": "relaxed structure and ground state", "method": {"name": "LAK", "program": "VASP 6.6.1", "in_general": "The crystal is relaxed with density functional theory in VASP, a plane-wave PAW code, using LAK, a meta-GGA functional, with spin. DFT starts from a learned potential's guess (PET-MAD or PET-OMat) where that lies near the starting structure, and from the starting structure too where the guess goes far. A few collinear magnetic orders are tried wherever a moment survives, and the relaxation keeps the starting symmetry unless such an order lowers it. All this is at 0 K, for perfectly ordered crystals, without zero-point energy, spin–orbit coupling, a Hubbard U or long-range dispersion forces. VASP gives the energies, forces and stresses, and our own optimiser moves the atoms and the cell, with the stress corrected for the finite cutoff."}, "structure": {"origin_choice": 2, "cell": {"a": 9.68}, "sites": [["Co", "8a", 0.125, 0.125, 0.125], ["Co", "16d", 0.5, 0.5, 0.5], ["S", "32e", 0.2626, 0.2626, 0.2626]], "relaxed_in": "LAK", "starting_structure": "a measured one from the Crystallography Open Database", "before_relaxation": {"space_group": "Fd-3m", "origin_choice": 2, "cell": {"a": 9.401}, "sites": [["Co", "8a", 0.125, 0.125, 0.125], ["Co", "16d", 0.5, 0.5, 0.5], ["S", "32e", 0.26, 0.26, 0.26]]}}, "values": {"volume_Å3_per_atom": 16.2, "density_g_per_cm3": 4.47, "formation_energy_eV_per_atom": -0.529, "band_gap_eV": 0.96, "least_direct_gap_eV": 1.2, "magnetic_order": "antiferromagnetic", "net_spin_moment_μB_per_formula_unit": 0.0, "largest_atomic_spin_moment_μB": 2.34}, "measured": ["Measured at an unlisted temperature: a = 9.401 Å (Lundqvist and Westgren, Zeitschrift für anorganische und allgemeine Chemie, 1938; COD 1011005). Cells that old were often given in kX units, and so may be 0.2% too short. The relaxed volume is 9.2% larger. In the measured cell, the relaxed fractional coordinates put every atom within 0.05 Å of its measured place."], "notes_on_the_results": {"notes": ["Relaxed Co₃S₄: space group Fd-3m, 14 atoms in the primitive cell, 16.20 Å³ per atom, 4.47 g/cm³", "Neighbours: Co1 has 4 S at 2.31 Å [CoS₄ tetrahedron]. Co2 has 6 S at 2.30 Å [CoS₆ octahedron, angles 84 to 96°]. S has 4 Co (3 at 2.30 and 1 at 2.31 Å). The shortest Co–Co distance is 3.42 Å.", "Formation energy: −0.529 eV per atom, from ferromagnetic fcc Co (space group Fm-3m; LAK puts this form 66 meV per atom lower than hcp Co) and orthorhombic S₈ (space group Fddd).", "Magnetism: antiferromagnetic, with no net moment. Spins are opposed in all of the Co1–Co1 pairs at 4.19 Å. The spins form alternating (100) layers, 2.4 Å apart. The moments within atomic spheres, whose radii are about 0.4 of each atom's shortest bond and so grow with it, are Co1 ±2.34 μB.", "This is the lowest state found from 11 collinear starts. On the structure relaxed from parallel spins, rougher runs with fewer k-points give the states these energies in meV per magnetic atom, by the share of Co1–Co1 pairs that are opposed: this order (all at 4.20 Å), −45; half at 4.20 Å, −36; 3/4 at 4.20 Å, −34; 1/4 at 4.20 Å, −9.0; parallel, 0. With each relaxed and with the full k-points, this state lies 46 meV per magnetic atom below parallel spins. In the rougher runs, another order has nearly this one's energy, and a gap in LAK that is about 0.3 eV narrower. The list leaves out the state without moments, which lies at +1629. The atoms that count as magnetic here are 1/3 of the Co.", "Band gap (LAK): 0.96 eV, indirect, from a point near k = (0.45, 0.45, 0.03) to X. The least direct gap is 1.20 eV, at a point near k = (1, 0.33, 0). Here k is in the reciprocal axes of the conventional cell."]}, "run_times": {"this_calculation": ["VASP, LAK single point, 10 runs (14 atoms): from 3.4 min (4×4×4 k-mesh, light settings) to 12 min (5×5×5 k-mesh, spin-polarised) on 4 vCPUs, summing to 82 min.", "VASP, LAK single point, 5 runs (spin-polarised, light settings): from 4.1 min (14 atoms, 5×5×5 k-mesh) to 14 min (28 atoms, 32 k-points) on 16 vCPUs, summing to 50 min.", "The learned potential PET-OMat, finite-difference Hessian to precondition DFT's relaxation, 2 runs (14 atoms): 7 to 9 s each on 4 vCPUs (AMD EPYC).", "VASP, LAK relaxation, 2 runs (14 atoms, spin-polarised): 10 min (4×4×4 k-mesh, 3 steps) and 19 min (5×5×5 k-mesh, 6 steps) on 16 vCPUs (AMD EPYC).", "VASP, LAK single point with band energies (14 atoms, 5×5×5 k-mesh, bands at 57 k-points, spin-polarised): 14 min on 16 vCPUs (AMD EPYC).", "Together these used 30 vCPU-hours."]}}